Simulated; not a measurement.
{"formula": "BaGd2CuO5", "space_group": "Pnma", "property": "refractive index and optical absorption", "method": {"name": "r²SCAN by independent particles, moved to HSE06's gap, without excitons, local fields, phonons or spin–orbit coupling", "program": "dft", "known_error": "We have no test on magnets, and in our tests on 54 other crystals with direct gaps over 1.2 eV, it missed the refractive index measured below the gap by 3% on average."}, "notes": ["The onsets share the error of HSE06's gap. In our tests on 44 magnetic insulators of 3d metals, HSE06 missed the measured gap, mostly an edge of absorption, by 0.7 eV on average, and was usually too wide.", "Coordinates of k are in the reciprocal axes of the conventional cell.", "The remaining notes are on the crystal's structure and ground state.", "r²SCAN can choose the wrong magnetic order, or give one to a crystal that really has none."], "caution": "Some of these results are doubtful; see the notes after them.", "values": {"refractive_index_at_long_wavelengths": 2.05, "electronic_permittivity": 4.18, "refractive_index_at_589_nm": 2.1, "refractive_index_at_589_nm_by_polarisation": {"along a": 2.14, "along b": 2.11, "along c": 2.03}, "birefringence_at_long_wavelengths": 0.086, "birefringence_at_589_nm": 0.112, "abbe_number": 26, "onset_of_direct_absorption_at_1_per_μm_eV": 3.74, "onset_above_band_gap_eV": 0.11, "onset_of_direct_absorption_at_10_per_μm_eV": 3.74, "direct_absorption_at_589_nm_per_μm": 0, "efficiency_of_an_ideal_solar_cell_0.5_μm_thick_by_direct_absorption_percent": 0.4}, "structure": {"cell": {"a": 12.281, "b": 5.721, "c": 7.239}, "sites": [["Ba", "4c", 0.0944, 0.25, 0.0683], ["Gd", "4c", 0.212, 0.25, 0.6134], ["Gd", "4c", 0.4258, 0.25, 0.8953], ["Cu", "4c", 0.3393, 0.25, 0.2829], ["O", "4c", 0.401, 0.25, 0.5781], ["O", "8d", 0.0673, 0.5098, 0.6674], ["O", "8d", 0.2279, 0.0072, 0.3513]], "relaxed_in": "r²SCAN", "starting_structure": "a calculated one from the Materials Project"}, "ground_state": {"method": "r²SCAN", "program": "dft", "energy_above_hull_meV_per_atom": 0, "magnetic_order": "antiferromagnetic"}, "notes_on_the_results": {"notes": ["Every transition is moved up by 2.09 eV, which makes the least direct gap 3.74 eV, as in HSE06. The band gap in HSE06 is 3.63 eV, and without phonons nothing is absorbed between the two.", "The transition across r²SCAN's least direct gap, at a point near k = (0.49, 0.35, 0), is weak: its Kane energy 2|p|²/m is 0.05 eV, as a mean over polarisations (0.09 along a, 0.05 along b and 0.00 along c). That is summed over the 2 transitions within about 0.03 eV of the lowest. No transition at that point up to 3.0 eV higher has a mean Kane energy of 1 eV. But absorption is strong just above that gap, so the transition across the least direct gap doesn't describe the edge.", "Up to 11 eV, the mean ε₂, smoothed by 0.1 eV, has a peak of 0.96 at 4.9 eV.", "The shift exceeds the gap that it corrects, so the strength of the absorption near the edge is uncertain. Where that absorption is strong, the index is uncertain too, even at long wavelengths. In a magnet one shift for all transitions is crude, and those within an ion's own shell, which colour many such crystals, are missing. r²SCAN misplaces the f levels of Gd, so the transitions from or to them are unreliable.", "The remaining notes are on the crystal's structure and ground state.", "In rougher runs, whose k-points may differ, another magnetic order lies only 2.0 meV per Gd or Cu atom above the one that is given, and has a gap in r²SCAN that is about 0.6 eV narrower.", "Without a U, the gap in r²SCAN of a compound with moments on an open d shell can be several times too narrow."]}, "run_times": {"this_property": ["HSE06 single point with band energies (36 atoms, 18 k-points, bands at 10 k-points, spin-polarised): 3.8 min on 32 vCPUs (AMD EPYC).", "r²SCAN single point with independent-particle optics (36 atoms, 96 k-points, 415 bands, k·p interpolation between the k-points, spin-polarised): 5.7 min on 16 vCPUs (AMD EPYC).", "r²SCAN single point with independent-particle optics (36 atoms, 96 k-points, 1 k-point for the optics, 168 empty bands, spin-polarised): 5.8 min on 16 vCPUs (AMD EPYC).", "Together these used 5.1 vCPU-hours."]}}